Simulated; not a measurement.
{"formula": "La4Mg3Ir2", "space_group": "P2/m", "property": "relaxed structure and formation energy", "method": {"name": "r²SCAN", "program": "our DFT code", "known_error": "On alloys and other crystals with few anions or none in our tests, it missed measured formation enthalpies by 0.05 eV per atom and volumes by 1.5% on average. Its competing phases and elements may have used any of our builds. Put on one zero, their energies agreed within 0.13 meV per atom in nine of ten, but about one magnetic run in fifty ended in another state."}, "notes": ["A learned potential took the relaxation's first steps, and DFT finished it. No distortion of lower symmetry was looked for, except any that an order of spins or orbitals brings, so the crystal may be unstable against one.", "The values with spin–orbit coupling rest on a further run, with no atom moved. All the others leave it out. In our tests on six compounds, our DFT code and VASP differed by 0.01 eV per atom on average in the coupling's effect on the formation energy.", "The hull is built from a list of measured and predicted phases of these elements, in the same method. Most of those were relaxed by a learned potential and then loosely by DFT, which in a few left the potential's cell as it was.", "In our tests the cohesive energies of 22 transition metals missed by 0.4 eV per atom on average, and a compound carries its elements' errors in proportion.", "The states at the Fermi level are averaged over about 0.1 eV.", "A label such as La1 counts that element's sites, in the structure's order.", "The formation energy is relative to double hcp La, hcp Mg and fcc Ir.", "Our list of phases has no other structure of this formula, so none was compared."], "values": {"formation_energy_eV_per_atom": -0.468, "energy_above_hull_meV_per_atom": 35, "cohesive_energy_eV_per_atom": 4.37, "band_gap_eV": 0.0, "states_at_fermi_level_per_eV_per_atom": 0.64, "unenhanced_sommerfeld_coefficient_mJ_per_K2_per_mol_of_atoms": 1.5, "density_g_per_cm3": 6.66, "volume_Å3_per_atom": 28.05, "magnetic_order": "none", "formation_energy_with_spin_orbit_eV_per_atom": -0.454, "band_gap_with_spin_orbit_eV": 0.0, "states_at_fermi_level_with_spin_orbit_per_eV_per_atom": 0.65, "dimensions_of_bonding": 3, "is_polar": false, "nearest_neighbours_Å": {"La–Ir": 2.8, "Mg–Ir": 3.0}, "neighbours": {"La1": "2 Ir at 2.80 Å (91° apart), 6 Mg (2 at 3.32, 2 at 3.42 and 2 at 3.68 Å) and 5 La at 3.53 to 3.97 Å", "La2": "4 Ir (2 at 3.05 and 2 at 3.13 Å), 6 Mg (2 at 3.57, 2 at 3.63 and 2 at 3.79 Å) and 5 La at 3.68 to 3.97 Å", "Mg1": "2 Ir at 3.00 Å (180° apart) and 8 La (4 at 3.32 and 4 at 3.63 Å)", "Mg2": "1 Ir at 3.00 Å, 1 Mg at 3.11 Å and 8 La at 3.42 to 3.79 Å", "Ir": "6 La (2 at 2.80, 2 at 3.05 and 2 at 3.13 Å), 1 Ir at 2.99 Å and 2 Mg at 3.00 Å"}, "lowest_mixture_of_other_formulas": [{"formula": "La3Mg3Ir", "space_group": "Fd-3m", "share_of_atoms": 0.583, "formation_energy_eV_per_atom": -0.386, "structure_is_by_analogy": true}, {"formula": "LaMgIr", "space_group": "Pnma", "share_of_atoms": 0.25, "formation_energy_eV_per_atom": -0.655, "structure_is_from": "Alexandria"}, {"formula": "La2Ir", "space_group": "Pnma", "share_of_atoms": 0.167, "formation_energy_eV_per_atom": -0.685, "structure_is_from": "Alexandria"}], "energy_above_that_mixture_meV_per_atom": 35}, "structure": {"cell": {"a": 7.806, "b": 3.974, "c": 8.501, "beta": 106.78}, "sites": [["La", "2m", 0.0806, 0, 0.7163], ["La", "2m", 0.3993, 0, 0.171], ["Mg", "1b", 0, 0.5, 0], ["Mg", "2n", 0.3072, 0.5, 0.5169], ["Ir", "2n", 0.3214, 0.5, 0.8735]], "relaxed_in": "r²SCAN", "before_relaxation": {"source": "a calculated one, made by putting other elements into a structure from the Materials Project or the Crystallography Open Database and relaxing it with the learned potential PET-OMat", "space_group": "P2/m", "cell": {"a": 7.887, "b": 3.962, "c": 8.543, "beta": 106.46}, "sites": [["La", "2m", 0.0844, 0, 0.7186], ["La", "2m", 0.3967, 0, 0.1704], ["Mg", "1b", 0, 0.5, 0], ["Mg", "2n", 0.308, 0.5, 0.5191], ["Ir", "2n", 0.3303, 0.5, 0.8677]]}}, "notes_on_the_results": {"notes": ["No lower state came from starting with parallel or opposed spins. The first, coarse run had moments, which died in the relaxation."]}, "run_times": {"relaxation_and_ground_state": ["The learned potential PET-MAD, first guess at the structure, which DFT may not use (9 atoms): 16 s on 4 vCPUs (AMD EPYC).", "Our DFT code, r²SCAN single point, 10 runs: from 9 s (9 atoms, 144 k-points, light settings) to 72 s (18 atoms, 72 k-points, spin-polarised, light settings) on 4 vCPUs, summing to 6.6 min.", "Our DFT code, r²SCAN single point, 3 runs (spin-polarised, light settings): from 11 s (9 atoms, 144 k-points) to 20 s (18 atoms, 75 k-points) on 16 vCPUs, summing to 43 s.", "Our DFT code, r²SCAN relaxation (9 atoms, 150 k-points, spin-polarised, 7 steps): 5 s on one H100 GPU.", "Our DFT code, r²SCAN relaxation (9 atoms, 150 k-points, spin-polarised, 7 steps): 64 s on 4 vCPUs (AMD EPYC 9R45).", "Our DFT code, r²SCAN single point with band energies (9 atoms, 180 k-points, bands at 261 k-points): 12 s on 16 vCPUs (AMD EPYC).", "Our DFT code, r²SCAN single point with density of states (9 atoms, 72 k-points, 576-point k-mesh for the density of states): 22 s on 4 vCPUs (Intel Xeon 6975P-C).", "Our DFT code, r²SCAN+SOC single point with density of states (9 atoms, 72 k-points, 576-point k-mesh for the density of states): 4 s on one H100 GPU.", "Together these used 48 vCPU-minutes and 9 s of an H100."]}}